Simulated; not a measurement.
{"step": "CHCHCHCC* → CHCHCC* + CH*", "face": "Ni₂Al₃(10-11)", "about": "Part of a network of reactions for the thermal atomic layer deposition of Ni2Al3 on itself. The slab was cut from the crystal at rev-vdW-DF2's lattice (a = 4.023, c = 4.895 Å), and is 8.5 Å thick, with its lowest 56% of atoms held and Al outermost. In rev-vdW-DF2 it had the lowest surface energy of 27 endings of 9 low-index faces that aren't polar, each in its smallest cell, at chemical potentials midway between those of the film's equilibria with its two neighbouring solids. In rev-vdW-DF2's tests of this slab with Cl, CO and an adatom, a finer k-mesh than the energies' moved an energy of adsorption by up to 0.01 eV (0.9%), a wider cell (where the site was the same) by 0.01 eV (0.9%), and more held layers by 0.04 eV (2.9%), where the percentages are of those energies' mean size.", "method": "Plane-wave PAW DFT in our DFT code. rev-vdW-DF2 made the structures and vibrations, from starts that learned potentials proposed, and r²SCAN+rVV10, optB88-vdW and RPBE are single points on those structures. optB88-vdW is close kin to rev-vdW-DF2, so their agreement shows little, and RPBE has no dispersion, so it binds large fragments too weakly. A star marks what is adsorbed. Each fragment is alone in its cell on a clean face, where a film that grows is crowded and rough. Energies are electronic, with no zero-point energy unless they say so. The slab is Al60Ni30, with its lowest 50 atoms held, in a cell of 1.21 nm² by 25 Å, with a dipole correction. Its k-mesh is 2×2 shifted for structures and 3×3 for energies, which are extrapolated from a Gaussian smearing of 0.2 eV. Each energy had a search for lower electronic states. rev-vdW-DF2's also tested for a magnet, and the other methods have spin only where it found one. Wavenumbers are with the slab held still, so by the reduced mass the stretch of a bond to one of its atoms is too low, by up to about half where that atom is much the lighter. Reactants and products are each at their lowest found, and apart, from runs that aren't among those timed here. Atoms count as bonded within 1.22 times the sum of their covalent radii plus 0.1 Å, and hollows of different stacking aren't told apart.", "search": "The learned potential PET-MAD began 18 scans and 40 guesses with the bonds half made, and refined the lowest, which it also tried at 24 other places. Another learned potential climbed from 32 copies of the lowest tops. DFT tried 3 of the lowest paths, and a lower one may exist. Moves between sites and conformers are taken to be faster than the step. One calculator jumped between all these structures, which is the likely cause of any warning on its trajectory's energy.", "known_errors": ["Against 15 barriers of small molecules on Ru, Rh, Ir and NiAl, derived from measurements (three are those of functionals that match molecular beams, one of them RPBE), the mean absolute error was 0.41 eV (46% of the mean size) in rev-vdW-DF2, 0.50 (55%) in r²SCAN+rVV10, 0.35 (39%) in optB88-vdW and 0.16 (18%) in RPBE. On average rev-vdW-DF2 put the 7 from the gas 0.56 eV (77%) too low, the 5 splittings on the surface 0.29 eV (31%) too low and the 3 recombinations 0.28 eV (22%) too high. In rev-vdW-DF2, 29 differences between them of over 0.2 eV (0.87 on average) were 58% off, and 86% had the right sign. So rev-vdW-DF2 missed our pass mark (0.2 eV and 25%, with differences under 50% off and 85% right in sign). RPBE met it. Trends between faces are barely tested. No measured case had a halogen, a precursor or a large ligand, or was on Mo or a silicide.", "A random 162 steps were searched again on PET-MAD alone, about three times as hard and from another seed. In rev-vdW-DF2 its top was over 0.1 eV lower (about 14% of a typical barrier) in 24, and that much higher in 11. Only 10 of the lower ones were converged saddles that lead to the products, and those were at most 0.5 eV lower.", "As a test of the program alone, VASP made r²SCAN+rVV10 single points on the same structures for 1099 steps of smaller fragments without spin. Its barriers differed from our DFT code's by a mean 0.004 eV (0.6% of their mean size), and by at most 0.03."], "outcome": "The top is a saddle that was converged on DFT's forces, with a negative curvature along its mode. DFT relaxations from its two sides gave the structures before and after it. Those could stop at 0.05 eV/Å, so either may be a shelf and no true minimum.", "top_above_the_reactants_eV": {"rev-vdW-DF2": 1.56, "r²SCAN+rVV10": 1.55, "optB88-vdW": 1.56, "RPBE": 1.67, "range": "0.12 eV, 8% of their mean size (0.01 eV without RPBE)"}, "reaction_energy_eV": {"rev-vdW-DF2": -0.56, "r²SCAN+rVV10": -0.68, "optB88-vdW": -0.58, "RPBE": -0.55, "range": "0.13 eV, 22% of their mean size (0.12 eV without RPBE)", "signs": "agree"}, "rates": {"about": "By transition-state theory, at kT/h over the highest in free energy of the top and the two sides, with no tunnelling, diffusion or count of equivalent paths. Where two fragments meet, a constant is per site, and is to be multiplied by both coverages. The adsorbate's atoms vibrate harmonically on a rigid slab, with imaginary modes and those under 50 cm⁻¹ raised to that, which understates the entropy of what is loosely bound.", "°C": [200, 300, 400], "forward": {"rev-vdW-DF2_zero_point_change_to_the_top_eV": -0.12, "rev-vdW-DF2_prefactor_over_the_top_at_300_°C_per_s": "6.7e+12", "log10_rate_constant_per_s": {"rev-vdW-DF2": [-2.7, 0.1, 2.1], "r²SCAN+rVV10": [-2.5, 0.3, 2.2], "optB88-vdW": [-2.6, 0.2, 2.1], "RPBE": [-3.7, -0.8, 1.3], "range": [1.2, 1.1, 0.9], "range_without_RPBE": [0.2, 0.2, 0.1]}}, "backward": {"rev-vdW-DF2_zero_point_change_to_the_top_eV": 0.0, "rev-vdW-DF2_prefactor_over_the_top_at_300_°C_per_s": "7.7e+12", "log10_rate_constant_per_s": {"rev-vdW-DF2": [-9.8, -5.8, -3.0], "r²SCAN+rVV10": [-10.8, -6.7, -3.7], "optB88-vdW": [-9.9, -5.9, -3.1], "RPBE": [-10.8, -6.6, -3.7], "range": [1.0, 0.9, 0.7], "range_without_RPBE": [1.0, 0.9, 0.7]}}}, "in_rev-vdW-DF2": {"apart": {"CHCHCHCC*": "C to 3 Al; C to 2 Al (×2); C to 1 Al", "CH*": "C to 4 Al", "CHCHCC*": "C to 3 Al; C to 2 Al (×2); C to 1 Al"}, "along_the_path": {"before": {"eV_against_the_top_on_the_structures_mesh": -0.93, "parting_C5–C7_Å": 1.56, "bonded": "C to 4 Al; C to 2 Al (×2); C to 1 Al (×2)"}, "top": {"eV_against_the_top_on_the_structures_mesh": 0.0, "parting_C5–C7_Å": 2.07, "bonded": "C to 3 Al; C to 2 Al; C to 1 Al (×2); C to 4 Al"}, "after": {"eV_against_the_top_on_the_structures_mesh": -1.69, "parting_C5–C7_Å": 3.32, "bonded": "C to 3 Al; C to 2 Al (×2); C to 4 Al"}}, "at_the_top": {"bonds_to_the_slab_Å": {"C1–Al(s)": [1.97, 1.98, 2.46], "C2–Al(s)": [1.97, 2.21], "C3–Al(s)": [2.29], "C5–Al(s)": [2.01], "C7–Al(s)": [2.02, 2.04, 2.25, 2.27]}, "own_bonds_Å": {"C1–C2": 1.41, "C2–C3": 1.42, "C3–H4": 1.1, "C3–C5": 1.45, "C5–H6": 1.1, "C7–H8": 1.1}, "bader_charge_e": -5.07, "bader_charges_e": {"C1": -1.56, "C2": -0.85, "C3": -0.22, "H4": 0.02, "C5": -0.6, "H6": 0.02, "C7": -1.91, "H8": 0.03}, "work_function_eV": {"clean": 3.87, "with_it": 3.95}, "largest_move_of_a_slab_atom_Å": 0.42, "wavenumbers_cm-1": "311i 190 296 316 351 357 401 408 487 513 529 643 669 762 885 909 976 1129 1149 1265 1355 2929 2931 2985", "structure_Å": "C1 0.00 0.00 1.07; C2 -0.31 1.32 1.45; C3 -1.42 1.82 2.19; H4 -1.83 1.12 2.94; C5 -2.15 3.06 1.98; H6 -2.71 3.38 2.87; C7 -3.79 2.36 0.96; H8 -4.12 2.07 1.97; Al(s) 1.55 -0.67 0.03; Al(s) 0.86 2.08 0.06; Al(s) -1.12 -1.31 0.10; Al(s) -1.99 1.40 0.01; Al(s) -2.45 4.05 0.26; Al(s) -5.23 3.40 -0.02; Al(s) -4.53 0.74 -0.05"}}, "run_times": ["a search for a fragment's poses with the learned potential PET-MAD (98 atoms): 898 s on 16 vCPUs (Intel Xeon).", "a search for a step's saddles with the learned potential PET-MAD (98 atoms): 2,126 s on 16 vCPUs (Intel Xeon).", "rev-vdW-DF2 search for a saddle and its ends in our DFT code, with the learned potential PET-MAD choosing the steps, 2 runs (98 atoms): 580 to 688 s each on 16 vCPUs (AMD EPYC).", "rev-vdW-DF2 relaxation of a slab in our DFT code (90 atoms): 31 s on 16 vCPUs (AMD EPYC).", "rev-vdW-DF2 single point on a slab in our DFT code, with a search for lower electronic states, 3 runs (90 to 98 atoms): 43 to 650 s each on 16 vCPUs (AMD EPYC, Intel Xeon).", "r²SCAN+rVV10 single point on a slab in our DFT code, with a search for lower electronic states, 2 runs (90 to 98 atoms): 135 to 228 s each on 16 vCPUs (AMD EPYC, Intel Xeon).", "optB88-vdW single point on a slab in our DFT code, with a search for lower electronic states, 2 runs (90 to 98 atoms): 32 to 62 s each on 16 vCPUs (AMD EPYC, Intel Xeon).", "RPBE single point on a slab in our DFT code, with a search for lower electronic states, 2 runs (90 to 98 atoms): 42 to 64 s each on 16 vCPUs (AMD EPYC).", "searches for saddles and their ends with a learned potential, and not DFT (98 atoms): 14 s on one shared H100.", "rev-vdW-DF2 force constants of an adsorbate by finite differences in our DFT code, 2 runs (98 atoms): 568 to 640 s each on 16 vCPUs (Intel Xeon)."]}